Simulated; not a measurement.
{"formula": "Ca5Zn2Bi", "space_group": "I4/mcm", "property": "plasma frequency and Fermi velocity", "method": {"name": "r²SCAN", "program": "The DFT code and BoltzTraP2 26.3.1", "known_error": "In our tests on 28 metals, its plasma frequencies missed the measured ones by 13% in the median and were mostly too high, most of all in the magnets Fe and FeSn, at 1.7 and 2.6 times the measured."}, "notes": ["BoltzTraP2 interpolated the bands from 301 irreducible k-points. The sums over the Fermi surface are at 300 K, without spin–orbit coupling. The plasma frequency is Drude's, unscreened. All electrons are taken to have one mean free path λ, which isn't calculated. Correlations that make electrons heavier are left out.", "These are the figures of the magnetic order that is given, and can change much with that order."], "caution": "The crystal's structure or ground state is in some doubt; see the notes after the results.", "structure": {"cell": {"a": 8.007, "c": 15.05}, "sites": [["Ca", "4c", 0, 0, 0], ["Ca", "16l", 0.1711, 0.6711, 0.1409], ["Zn", "8h", 0.3868, 0.8868, 0], ["Bi", "4a", 0, 0, 0.25]], "relaxed_in": "r²SCAN", "starting_structure": "a calculated one from the Alexandria database"}, "values": {"plasma_frequency_eV": 2.52, "rms_fermi_velocity_1e5_m_per_s": 3.22, "resistivity_times_mean_free_path_1e-16_ohm_m2": 28.2, "lowest_plasma_frequency_eV": 1.79, "highest_plasma_frequency_eV": 2.82, "resistivity_times_mean_free_path_along_best_axis_1e-16_ohm_m2": 23.9, "resistivity_times_mean_free_path_along_worst_axis_1e-16_ohm_m2": 43.6, "spin_polarisation_of_current_percent": -22}, "ground_state": {"method": "r²SCAN", "program": "dft", "energy_above_hull_meV_per_atom": 17, "magnetic_order": "ferromagnetic", "kind_of_order_is_decided_in_this_method": false}, "notes_on_the_results": {"notes": ["The plasma frequency is 2.82 eV in the ab plane and 1.79 along c, with a root mean square of 2.52.", "The resistivity times λ is 23.9 × 10⁻¹⁶ Ω m² in the ab plane and 43.6 along c, with a harmonic mean of 28.2.", "The mean plasma frequency is 1.57 eV for the majority spin and 1.97 eV for the minority spin, which add in squares. In these sums the two spins have 0.48 and 0.23 states per eV and atom, with root-mean-square velocities of 2.45 and 4.41 × 10⁵ m/s. With one relaxation time, the current's spin polarisation is 22%, in favour of the minority spin.", "The remaining notes are on the crystal's structure and ground state.", "The magnetic order is undecided, since the lowest states are too close to rank with confidence. DFT often gives a metal weak moments that the real one lacks, so this one's may not be real."]}, "run_times": {"this_property": ["r²SCAN single point with band energies, 7 runs (16 atoms, 200 k-points, spin-polarised): from 29 s (bands at 20 k-points) to 2.3 min (bands at 320 k-points) on 16 vCPUs (AMD EPYC), summing to 9.8 min.", "BoltzTraP2, band interpolation and Boltzmann transport, 4 runs (16 atoms): from 4 s (15 bands, 20 irreducible k-points) to 6 s (16 bands, 114 irreducible k-points) on 4 vCPUs (AMD EPYC), summing to 19 s.", "Together these used 2.6 vCPU-hours."]}}